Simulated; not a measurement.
{"formula": "HfZr3Bi2P2", "space_group": "P3m1", "property": "Bader charges", "method": {"name": "r²SCAN, with Bader's analysis of the density", "program": "our DFT code", "known_error": "In our tests on over 100 crystals, our DFT code's and VASP's mean charges of an element differed by 0.01 e in the median, and by about 0.3 e at most, in perchlorates, where our DFT code's match a calculation with all the electrons."}, "notes": ["A Bader charge is not an oxidation state: in a salt it's usually smaller, and in an alloy it also counts how the atoms share the space.", "Our own script averages the atoms' charges, and gives any maximum of the density on a bond between two like atoms of a non-metal or metalloid to those atoms.", "Electrons between the atoms, as in an electride, count as an atom's unless the density has a maximum there.", "The values leave out spin–orbit coupling."], "values": {"mean_charges_e": {"Hf": 1.6, "Zr": 1.55, "Bi": -1.16, "P": -1.96}, "mean_basin_volumes_Å3": {"Hf": 14.8, "Zr": 15.1, "Bi": 33.1, "P": 24.1}}, "structure": {"cell": {"a": 3.86, "c": 13.527}, "sites": [["Hf", "1a", 0, 0, 0], ["Zr", "1a", 0, 0, 0.3017], ["Zr", "1b", "1/3", "2/3", 0.4999], ["Zr", "1b", "1/3", "2/3", 0.8043], ["Bi", "1a", 0, 0, 0.6523], ["Bi", "1b", "1/3", "2/3", 0.1495], ["P", "1c", "2/3", "1/3", 0.4008], ["P", "1c", "2/3", "1/3", 0.9045]], "relaxed_in": "r²SCAN", "starting_structure": "a calculated one from the Open Quantum Materials Database"}, "ground_state": {"method": "r²SCAN", "program": "our DFT code", "energy_above_hull_meV_per_atom": 0, "magnetic_order": "none"}, "run_times": {"this_property": ["Our DFT code, r²SCAN single point with Bader charges (8 atoms, 676 k-points): 37 s on 4 vCPUs (AMD EPYC)."]}}